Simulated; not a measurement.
{"formula": "Cs2NbSe2S", "space_group": "C2/m", "property": "relaxed structure and formation energy", "method": {"name": "r²SCAN+rVV10", "program": "dft"}, "notes": ["The hull is built from a list of measured and predicted phases of these elements, in the same method. Most of those were relaxed by a learned potential and then loosely by DFT, which in a few left the potential's cell as it was.", "In our tests the cohesive energies of 22 transition metals missed by 0.4 eV per atom on average, and a compound carries its elements' errors in proportion.", "A label such as Cs1 counts that element's sites, in the structure's order.", "The formation energy is relative to bcc Cs, bcc Nb, trigonal Se and orthorhombic S₈.", "The gap in r²SCAN+rVV10 is typically 20 to 30% too narrow, by our tests."], "structure": {"cell": {"a": 14.451, "b": 7.449, "c": 10.415, "beta": 126.61}, "sites": [["Cs", "4i", 0.0809, 0, 0.3485], ["Cs", "4i", 0.2853, 0, 0.1795], ["Nb", "4i", 0.3963, 0, 0.8368], ["Se", "4i", 0.206, 0, 0.7721], ["Se", "4i", 0.3986, 0, 0.6079], ["S", "4g", 0, 0.2477, 0]], "relaxed_in": "r²SCAN+rVV10", "before_relaxation": {"source": "a calculated one from the Open Quantum Materials Database", "space_group": "P-1", "cell": {"a": 7.55, "b": 8.199, "c": 9.156, "alpha": 75.28, "beta": 68.14, "gamma": 66.58}, "sites": [["Cs", "2i", 0.0837, 0.1891, 0.1537], ["Cs", "2i", 0.3338, 0.5741, 0.3077], ["Nb", "2i", 0.3848, 0.0495, 0.6608], ["Se", "2i", 0.18, 0.3548, 0.7184], ["Se", "2i", 0.3882, 0.83, 0.8947], ["S", "2i", 0.2771, 0.9613, 0.488]]}}, "values": {"formation_energy_eV_per_atom": -1.377, "energy_above_hull_meV_per_atom": 34, "cohesive_energy_eV_per_atom": 4.18, "band_gap_eV": 1.13, "gap_is_direct": false, "least_direct_gap_eV": 1.35, "density_g_per_cm3": 4.05, "volume_Å3_per_atom": 37.5, "magnetic_order": "none", "dimensions_of_bonding": 3, "is_polar": false, "nearest_neighbours_Å": {"Nb–S": 2.37, "Nb–Se": 2.4, "Cs–Se": 3.54}, "neighbours": {"Cs1": "5 Se at 3.54 to 3.74 Å and 2 S at 3.59 Å", "Cs2": "5 Se at 3.68 to 3.75 Å and 2 S at 3.83 Å", "Nb": "2 S at 2.37 Å, 2 Se at 2.40 and 2.41 Å and 1 Nb at 2.90 Å [NbS₂Se₂ tetrahedron, angles 105 to 114°]", "Se1": "1 Nb at 2.41 Å and 5 Cs at 3.54 to 3.75 Å", "Se2": "1 Nb at 2.40 Å and 5 Cs at 3.69 to 3.74 Å", "S": "2 Nb at 2.37 Å (75° apart) and 4 Cs (2 at 3.59 and 2 at 3.83 Å)"}, "lowest_mixture_of_other_formulas": [{"formula": "Cs3NbSe4", "space_group": "Pnma", "share_of_atoms": 0.644, "formation_energy_eV_per_atom": -1.396}, {"formula": "CsNb6S8", "space_group": "P-3", "share_of_atoms": 0.167, "formation_energy_eV_per_atom": -1.385, "structure_is_from": "the Materials Project"}, {"formula": "Cs3NbS4", "space_group": "Pnma", "share_of_atoms": 0.156, "formation_energy_eV_per_atom": -1.522, "structure_is_from": "Alexandria"}, {"formula": "Cs2Se", "space_group": "Pnma", "share_of_atoms": 0.033, "formation_energy_eV_per_atom": -1.319, "structure_is_from": "the Materials Project"}], "energy_above_that_mixture_meV_per_atom": 34}, "notes_on_the_results": {"notes": ["DFT reaches this structure both by itself and after a learned potential has taken the relaxation's first steps. No distortion of lower symmetry was looked for, except any that an order of spins or orbitals brings, so the crystal may be unstable against one.", "The crystal's relaxation began in space group P-1 with 12 atoms in the primitive cell, and ended within 0.03 Å of the higher symmetry of space group C2/m.", "Through its 2 Se and 2 S, Nb shares an edge with 1 Nb. That count leaves out Cs.", "Another structure of this formula, one from OQMD in space group P-1, is level with the crystal, and has nearly the same volume.", "No moments survive from a start with parallel spins.", "The band gap is indirect, from the zone-boundary point k = (0.5, 0.5, −0.5) to Γ. The least direct gap lies at a point near k = (0, 0.37, 0.01). Here k is in the reciprocal axes of the conventional cell."], "on_the_method": {"known_error": "On compounds with a large volume per atom in our tests, it missed measured formation enthalpies by 0.06 eV per atom and volumes by 1.7% on average. Its competing phases and elements may have used any of our builds. Put on one zero, their energies agreed within 0.13 meV per atom in nine of ten, but about one magnetic run in fifty ended in another state."}}, "run_times": {"relaxation_and_ground_state": ["The learned potential PET-MAD, first guess at the structure, which DFT may not use (12 atoms): 18 s on 4 vCPUs (AMD EPYC).", "r²SCAN+rVV10 single point, 2 runs (12 atoms, 3×3×3 k-mesh, spin-polarised): 20 to 21 s each on 16 vCPUs (Intel Xeon).", "r²SCAN+rVV10 relaxation, 5 runs (12 atoms): from 8 s (3×3×3 k-mesh, 2 steps) to 27 s (100 k-points, 2 steps) on 16 vCPUs, summing to 71 s.", "r²SCAN+rVV10 single point with band energies, 3 runs (12 atoms, 3×3×3 k-mesh): from 14 s (bands at 15 k-points) to 24 s (bands at 66 k-points) on 16 vCPUs (Intel Xeon), summing to 60 s.", "Together these used 47 vCPU-minutes."]}}